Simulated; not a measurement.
{"material": "amorphous Zr₆₂Ba₃₈ oxide", "nominal_atomic_percent": {"Ba": 14.5, "O": 61.83, "Zr": 23.66}, "how_its_cells_were_made": "The learned potential PET-MAD-S 1.6 cooled 6 melts of about 101 atoms (starting temperature 4200 to 4400 K) at 92 to 97 K/ps, with its pressure corrected to DFT's, to 45% of their starting temperature, and then to 300 K in a few ps. VASP, in r²SCAN+rVV10 without spin, then relaxed each glass's atoms and volume at 0 K. Springs kept the hot anions from pairing. So fast a quench leaves more disorder than a real glass has, and the composition may really crystallise or unmix.", "cell": "Number 4 of 6. One cell's values scatter about the glass's.", "atoms_in_the_cell": {"Ba": 15, "O": 63, "Zr": 24}, "structure": {"method": "A learned potential's quench, last relaxed in r²SCAN+rVV10 by our DFT code.", "cubic_cell_side_angstrom": 11.879, "positions_angstrom": {"Ba": [[0.54, 5.81, 0.56], [4.81, 7.18, 0.29], [1.34, 1.26, 8.0], [9.47, 2.6, 2.49], [11.67, 4.51, 5.32], [6.49, 9.95, 9.44], [8.48, 7.71, 2.88], [2.62, 9.09, 2.78], [4.17, 3.57, 6.46], [10.66, 10.8, 8.85], [7.5, 1.0, 6.65], [7.85, 4.8, 5.68], [10.47, 2.58, 10.23], [1.71, 0.96, 3.77], [2.46, 9.45, 9.81]], "O": [[3.34, 5.57, 8.02], [6.19, 4.64, 7.82], [2.78, 6.69, 2.0], [2.13, 4.01, 11.25], [8.72, 9.19, 7.92], [9.48, 9.66, 1.34], [11.41, 8.91, 6.96], [10.05, 7.04, 0.71], [7.18, 4.03, 11.85], [8.15, 7.9, 5.46], [9.3, 11.2, 5.89], [7.09, 6.35, 1.13], [5.89, 11.79, 4.68], [2.58, 5.19, 4.93], [7.97, 11.29, 2.55], [10.75, 0.69, 3.77], [1.68, 4.03, 2.11], [10.58, 0.14, 1.02], [2.48, 10.37, 0.35], [8.85, 10.41, 10.72], [10.06, 6.4, 7.43], [4.46, 4.49, 1.22], [3.71, 2.87, 3.12], [10.1, 4.37, 0.27], [8.26, 7.62, 10.68], [0.48, 2.25, 5.73], [2.22, 1.04, 0.98], [6.3, 2.78, 5.17], [8.52, 5.17, 9.7], [6.47, 2.22, 9.88], [0.92, 5.75, 7.05], [5.8, 10.04, 6.81], [0.47, 3.53, 8.79], [4.21, 11.46, 10.29], [0.29, 11.4, 6.17], [10.2, 1.21, 7.84], [9.51, 2.75, 5.36], [10.34, 9.18, 4.07], [8.23, 4.85, 3.13], [5.31, 5.42, 3.61], [6.03, 8.96, 3.97], [4.63, 8.13, 9.66], [6.57, 2.53, 2.23], [3.76, 1.3, 5.38], [0.42, 0.45, 10.4], [0.58, 10.69, 2.42], [5.01, 9.83, 1.35], [4.52, 1.83, 11.72], [5.14, 0.73, 7.77], [5.38, 5.55, 10.22], [4.68, 0.29, 2.41], [4.6, 7.21, 6.37], [10.59, 7.97, 9.56], [1.84, 8.19, 7.67], [11.78, 9.7, 11.35], [6.82, 7.38, 7.85], [2.93, 10.54, 4.93], [2.75, 10.82, 7.52], [1.75, 8.09, 5.04], [8.56, 1.57, 0.12], [3.32, 2.78, 8.91], [1.04, 6.36, 9.82], [6.5, 11.82, 0.16]], "Zr": [[2.55, 6.74, 6.25], [6.61, 2.03, 0.24], [0.64, 11.46, 0.3], [4.09, 11.57, 0.5], [8.69, 5.69, 11.77], [5.04, 6.59, 8.49], [3.33, 5.08, 3.02], [0.01, 7.16, 8.16], [1.46, 9.79, 6.25], [4.6, 1.42, 9.54], [10.67, 1.14, 5.84], [6.73, 4.25, 9.68], [8.75, 7.3, 8.68], [8.56, 11.45, 0.52], [2.96, 3.0, 0.88], [4.27, 11.4, 6.2], [5.23, 1.77, 3.84], [6.09, 10.69, 2.91], [1.95, 4.59, 9.31], [6.47, 4.69, 2.17], [10.56, 10.8, 2.87], [9.98, 8.72, 11.46], [6.22, 8.37, 5.91], [9.64, 9.28, 5.99]]}}, "density": {"method": "The volume that VASP's r²SCAN+rVV10 gave after the learned potential's quench.", "known_error": "It was 4% from the measured density (root mean square) in 45 oxide glasses and dense films.", "g_per_cm3": 5.21}, "thermal_conductivity": {"method": "Calculated by the harmonic theory of Allen and Feldman, in r²SCAN+rVV10 without spin, by our plane-wave PAW DFT code. That relaxed the cell's atoms again at its volume, to 0.003 eV/Å, and found its force constants by perturbation theory, at 500 eV and Γ. They were interpolated to 4×4×4 wavevectors, with the long-ranged forces of the Born charges. A mode's diffusivity sums its couplings to the others by the heat flux, and we gave that sum's delta function a Gaussian's standard deviation of 0.93 meV, which is four spacings of the lower half of the modes. The modes have Bose–Einstein statistics, and the structure is frozen at every temperature. Anharmonicity, the long free paths of sound waves, any electrons' heat and a film's interfaces are left out.", "known_error": "It usually reads low, and it failed its check on films. For about 55 bulk oxide glasses at room temperature, it gave a median 0.8 of the measured value, and 0.65 to 1.1 for eight in ten. About a quarter of those were measured as diffusivities, which we multiplied by our own heat capacities. For 19 oxide and nitride films the median was 0.8 too, but that range was 0.5 to 1.6, and it predicted the changes between one laboratory's films no better than assuming none. In–Zn and In–Ga–Zn oxides read 0.45 to 0.75, and no oxide of Hf or Zr could be checked. Other temperatures are nearly unchecked, and the cold values can be much lower still, as Si₃N₄'s was at 100 K.", "at_300_k_w_per_m_k": 0.627, "along_x_y_and_z_at_300_k_w_per_m_k": [0.639, 0.616, 0.627], "by_temperature_w_per_m_k": {"100 K": 0.335, "150 K": 0.45, "200 K": 0.532, "250 K": 0.588, "300 K": 0.627, "400 K": 0.675, "500 K": 0.7, "600 K": 0.715}}, "dielectric_response": {"method": "Perturbation theory in r²SCAN+rVV10 by our DFT code, on a shifted 2×2×2 mesh, with the ions' part from the harmonic modes at Γ. One soft mode can dominate that part in a cell.", "known_error": "These weren't themselves checked against measurements. In 356 oxide cells both constants were a median 2% above those of a method in VASP, whose static constant erred by about 25% against measured oxides. That one was 1.6 to 1.8 times too high for five of nine films with much La or Zr, and only 0.4 to 0.6 of the four highest measured constants, those of Nb₂O₅, SrTa₂O₆, LaLuO₃ and a bismuth borate.", "electronic_dielectric_constant": 3.86, "static_dielectric_constant": 18.4, "mean_born_charges_e": {"Ba": 2.76, "O": -2.45, "Zr": 4.7}}, "run_times": ["r²SCAN+rVV10 relaxation, perturbation theory with a field and Allen–Feldman sums in our DFT code (102 atoms): 638 s on 16 vCPUs (AMD EPYC)."]}